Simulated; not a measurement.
{"formula": "Au2GeS3", "space_group": "Cmc2_1", "property": "second-order optical susceptibility", "method": {"name": "r²SCAN perturbation theory to third order, for the electrons at low frequency with the ions held, on the structure from r²SCAN+rVV10", "program": "The DFT code, with our own scripts for the figures over directions", "known_error": "In our tests on CdTe, ZnGeP₂, GaAs and ZnO, whose gaps in r²SCAN are under 1.5 eV, the largest entries were 1.2, 1.2, 1.35 and 3.2 times those measured with infrared light (ZnO's by Zu et al., arXiv:2304.14532), and a smaller entry was far rougher."}, "notes": ["The response has local fields but no excitons, and keeps r²SCAN's own gap, which is about 1.3 eV on its k-mesh, though a mesh can miss the band edges.", "d is half of χ⁽²⁾, in Voigt's notation with x, y and z along a, b and c. Symmetry, and Kleinman's at low frequency, gives the entries that aren't listed, and all change sign in the inverted crystal.", "A powder's d is Kurtz and Perry's root mean square over orientations, which ignores phase matching. The largest d is a size, without its sign.", "The values leave out spin–orbit coupling."], "caution": "The crystal's structure or ground state is in some doubt; see the notes after the results.", "structure": {"cell": {"a": 11.521, "b": 7.906, "c": 6.072}, "sites": [["Au", "8b", 0.138, 0.0065, 0], ["Ge", "4a", 0, 0.3608, 0.334], ["S", "4a", 0, 0.376, 0.707], ["S", "8b", 0.1629, 0.2192, 0.2584]], "relaxed_in": "r²SCAN+rVV10", "starting_structure": "a calculated one from the Alexandria database"}, "values": {"powder_d_pm_per_V": 20.0, "largest_d_with_pump_and_harmonic_polarised_alike_pm_per_V": 29.3, "light_polarised_for_that_d": "at θ = 54° from z and φ = 90° from x", "d_pm_per_V": {"d32": -25.2, "d31": -14.1, "d33": -1.34}, "refractive_indices_for_light_polarised": {"along a": 2.36, "along b": 2.694, "along c": 2.747}, "miller_ratio_pm_per_V": 0.103}, "ground_state": {"method": "r²SCAN+rVV10", "program": "dft", "energy_above_hull_meV_per_atom": 49, "magnetic_order": "none"}, "notes_on_the_results": {"notes": ["Miller's ratio is the powder's d over the cube of the mean linear susceptibility. The run bounds its own numerical error at 0.01 pm/V in an entry of d.", "The remaining notes are on the crystal's structure and ground state.", "Learned potentials relaxed some other structures of this formula and put them higher, and DFT didn't calculate them, so one may still be lower.", "At its size, the gap in r²SCAN+rVV10 is typically 20 to 40% too narrow, by our tests, and can be under half the real one."]}, "run_times": {"this_property": ["r²SCAN DFPT Raman tensors and χ⁽²⁾ with their ground state (12 atoms, 4×4×4 k-mesh, 6×6×6 k-mesh for the density and further k-points of its own for the field's response): 3.9 min on 16 vCPUs (AMD EPYC)."]}}